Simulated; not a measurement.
{"formula": "Ba6Zn7F26", "space_group": "C2/m", "property": "band gap", "method": {"name": "HSE06, without phonons or spin–orbit coupling, but for the values that name the coupling", "program": "dft"}, "notes": ["Coordinates of k are in the reciprocal axes of the conventional cell."], "values": {"band_gap_eV": 6.98, "gap_type": "indirect", "valence_top_at": "zone-boundary point k = (0.5, 0.5, −0.5)", "conduction_bottom_at": "Γ", "least_direct_gap_eV": 7.1, "least_direct_gap_at": "Γ", "band_gap_with_spin_orbit_eV": 6.98}, "structure": {"cell": {"a": 19.324, "b": 5.913, "c": 12.292, "beta": 128.49}, "sites": [["Ba", "4i", 0.1415, 0, 0.4029], ["Ba", "4i", 0.1582, 0, 0.8991], ["Ba", "4i", 0.3542, 0, 0.8469], ["Zn", "2a", 0, 0, 0], ["Zn", "4h", 0, 0.2436, 0.5], ["Zn", "4i", 0.278, 0, 0.2896], ["Zn", "4i", 0.4842, 0, 0.2199], ["F", "4i", 0.0921, 0, 0.5773], ["F", "4i", 0.1276, 0, 0.1588], ["F", "4i", 0.3553, 0, 0.08], ["F", "4i", 0.388, 0, 0.6704], ["F", "4i", 0.4109, 0, 0.4222], ["F", "8j", 0.0131, 0.2332, 0.6767], ["F", "8j", 0.0203, 0.2496, 0.9087], ["F", "8j", 0.2429, 0.2625, 0.6184], ["F", "8j", 0.2453, 0.2695, 0.8491]], "relaxed_in": "r²SCAN", "starting_structure": "a measured one from the Crystallography Open Database"}, "ground_state": {"method": "r²SCAN", "program": "dft", "energy_above_hull_meV_per_atom": 0, "band_gap_eV": 5.3, "magnetic_order": "none"}, "notes_on_the_results": {"notes": ["Spin–orbit coupling doesn't change the gap in r²SCAN on this structure, and so is taken not to change HSE06's."], "on_the_method": {"known_error": "In our tests on 19 halides to which it gave over 6 eV, HSE06 was 2 eV narrower than the measured gap on average."}}, "run_times": {"this_property": ["HSE06 single point with band energies (39 atoms, 16 k-points, bands at 3 k-points): 51 s on 16 vCPUs (AMD EPYC).", "r²SCAN+SOC single point with band energies (39 atoms, 24 k-points, with a search for the band edges over many further k-points): 57 s on 16 vCPUs (AMD EPYC).", "Together these used 29 vCPU-minutes.", "Of these, the runs added for a study of the band edges with spin–orbit coupling (methods run: r²SCAN+SOC) used 15 vCPU-minutes.", "A calculation may also rest on runs that weren't added for it."]}}